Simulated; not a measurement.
{"formula": "TiAs2", "space_group": "Pnnm", "property": "orbital make-up of the electronic states", "method": {"name": "r²SCAN, with Löwdin's projections of the states", "program": "our DFT code", "known_error": "In our tests on 61 crystals, our DFT code and VASP agreed within 0.05 eV on a centre and 1 point on a share nine times in ten, but another choice of orbitals often changes a share by 10 to 60% of itself, and typically moves a centre by 0.1 eV, or by 0.3 for an early metal's d and 0.7 for a metal's p."}, "notes": ["Our DFT code projects the states on free atoms' orbitals, made orthogonal by Löwdin's method, and our own script averages over energy, so counts and shares are approximate.", "A shell's centre is the mean energy of the middle 80% of its filled states, over all its element's atoms, and its marks are the means around their 10% and 90% points. Its count includes its share of the bonds, so a formally empty shell has one too.", "Energies are from the Fermi level, and states are counted down to −17 eV. A shell may have gaps between its marks, so its centre is a mean and needn't be a level. Weight in a distant band can pull a mark far out, and the centre too.", "Densities of states are of both spins, and are converged to about 5%, except beside narrow peaks and in dips. Those at the Fermi level are averaged over about 0.1 eV, so beside a steep edge they take in its tail.", "The rest of the states lies in shells that aren't named, such as most elements' outer s, or in no orbital, as between the atoms. Most metals' empty p shells aren't projected on, so their neighbours' counts and shares take in part of that weight."], "values": {"filled_shells": {"Ti 3d": {"electrons_per_atom": 3.0, "centre_eV": -2.4, "lower_mark_eV": -7.0, "upper_mark_eV": -0.6}, "As 4s": {"electrons_per_atom": 1.7, "centre_eV": -11.39, "lower_mark_eV": -13.8, "upper_mark_eV": -6.3}, "As 4p": {"electrons_per_atom": 3.5, "centre_eV": -3.86, "lower_mark_eV": -7.9, "upper_mark_eV": -1.4}}, "states_at_the_fermi_level_per_eV_per_atom": 0.18, "mean_states_per_eV_per_atom_in_ranges_from_the_fermi_level": {"−1.5 to 0 eV": 0.39, "−0.3 to 0 eV": 0.19, "0 to 0.3 eV": 0.29, "0 to 1.5 eV": 0.66}, "shares_at_the_fermi_level_percent": {"Ti 3d": 56, "As 4p": 36, "As 4s": 4, "the rest": 3}, "states_at_the_fermi_level_per_eV_per_atom_of_its_element": {"Ti 3d": 0.3, "As 4s": 0.012, "As 4p": 0.099}}, "structure": {"cell": {"a": 8.936, "b": 13.234, "c": 3.49}, "sites": [["Ti", "4g", 0.0173, 0.2474, 0], ["Ti", "4g", 0.1725, 0.9927, 0], ["As", "4g", 0.1136, 0.4419, 0], ["As", "4g", 0.276, 0.8026, 0], ["As", "4g", 0.332, 0.164, 0], ["As", "4g", 0.4886, 0.5997, 0]], "relaxed_in": "r²SCAN", "starting_structure": "a calculated one from the Materials Project"}, "ground_state": {"method": "r²SCAN", "program": "our DFT code", "energy_above_hull_meV_per_atom": 11, "magnetic_order": "none"}, "notes_on_the_results": {"notes": ["Within 1.5 eV of the Fermi level the density of states, per eV and atom and averaged over about 0.1 eV, is highest (1.32) at the upper end of that range. Within 1.5 eV of the Fermi level it is lowest (0.17) at −0.05 eV."]}, "run_times": {"this_property": ["Our DFT code, r²SCAN single point with density of states (24 atoms, 120 k-points, 760-point k-mesh for the density of states): 94 s on 16 vCPUs (AMD EPYC)."]}}